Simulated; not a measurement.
{"formula": "Cu4ZrS4", "space_group": "I-42m", "property": "Raman spectrum", "method": {"name": "harmonic modes at Γ, from force constants, Born charges and Raman tensors by perturbation theory in r²SCAN, with Placzek's formula for a powder's areas at 532 nm and 300 K, off resonance", "program": "The DFT code, with our own scripts for the modes, their symmetries and their areas", "known_error": "In our tests on 40 insulators, half of 110 measured Raman lines were met within 1.4%, and nine in ten within 7%; the line of largest area was the one that is measured strongest in 8 of 10 crystals (whose spectra we took from memory), and no efficiency was set against a measured one."}, "notes": ["Strongest means of largest area. Widths aren't calculated, and a narrow line may stand taller.", "Only a few kinds of bond are examined in naming a mode's motion, so it may also stretch others.", "Copper's filled 3d levels lie too high in r²SCAN, which often makes the gap far too narrow, so the electrons' response may be several times too large.", "Stability away from Γ wasn't calculated.", "The remaining notes are on the crystal's structure and ground state.", "r²SCAN puts Cu's and Ag's filled d levels too high, so such a compound's gap is typically 0.6 to 1.1 eV too narrow, and can close."], "caution": "Some of these results are doubtful; see the notes after them.", "structure": {"cell": {"a": 5.545, "c": 10.742}, "sites": [["Cu", "4c", 0, 0.5, 0], ["Cu", "4e", 0, 0, 0.2608], ["Zr", "2a", 0, 0, 0], ["S", "8i", 0.2486, 0.2486, 0.3719]], "relaxed_in": "r²SCAN", "starting_structure": "a calculated one, made by putting other elements into a structure from the Materials Project or the Crystallography Open Database and relaxing it with the learned potential PET-OMat"}, "values": {"lines_allowed_by_symmetry": 15, "strongest_line_cm-1": 417, "strongest_line_percent_of_area": 37, "strongest_line_efficiency_1e-9_per_cm_per_sr": 4000, "total_efficiency_1e-9_per_cm_per_sr": 11000, "lines": [{"frequency_cm-1": 59, "symmetry": "E", "area_percent_of_strongest": "<1", "kinetic_energy_and_motion": "Cu 94%"}, {"frequency_cm-1": 89, "symmetry": "B2", "area_percent_of_strongest": 2, "kinetic_energy_and_motion": "Cu 78%, Zr 17%"}, {"frequency_cm-1": 93, "symmetry": "E", "area_percent_of_strongest": 13, "kinetic_energy_and_motion": "Cu 80%, Zr 17%"}, {"frequency_cm-1": 123, "symmetry": "A1", "area_percent_of_strongest": 10, "kinetic_energy_and_motion": "Cu 97%"}, {"frequency_cm-1": 129, "symmetry": "E", "area_percent_of_strongest": 42, "kinetic_energy_and_motion": "Cu 96%"}, {"frequency_cm-1": 166, "symmetry": "B2", "area_percent_of_strongest": 32, "kinetic_energy_and_motion": "Cu 48%, S 38%; stretches Cu–S"}, {"frequency_cm-1": 189, "symmetry": "E", "area_percent_of_strongest": 6, "kinetic_energy_and_motion": "S 75%, Cu 25%; stretches Cu–S"}, {"frequency_cm-1": 198, "symmetry": "E", "area_percent_of_strongest": 17, "kinetic_energy_and_motion": "S 66%, Cu 28%; stretches Cu–S"}, {"frequency_cm-1": 204, "symmetry": "B2", "area_percent_of_strongest": 4, "kinetic_energy_and_motion": "S 51%, Zr 28%, Cu 20%"}, {"frequency_cm-1": 205, "symmetry": "E", "area_percent_of_strongest": 6, "kinetic_energy_and_motion": "S 46%, Zr 32%, Cu 22%"}, {"frequency_cm-1": 223, "symmetry": "B1", "area_percent_of_strongest": 11, "kinetic_energy_and_motion": "S 100%; stretches Cu–S"}, {"frequency_cm-1": 226, "symmetry": "A1", "area_percent_of_strongest": 13, "kinetic_energy_and_motion": "S 98%; stretches Cu–S"}, {"frequency_cm-1": 417, "symmetry": "A1", "area_percent_of_strongest": 100, "kinetic_energy_and_motion": "S 99%; stretches Cu–S and Zr–S"}, {"frequency_cm-1": 424, "symmetry": "E", "area_percent_of_strongest": 7, "kinetic_energy_and_motion": "S 75%, Zr 22%; stretches Zr–S and Cu–S"}, {"frequency_cm-1": 426, "symmetry": "B2", "area_percent_of_strongest": 4, "kinetic_energy_and_motion": "S 78%, Zr 21%; stretches Zr–S and Cu–S"}], "optical_modes_by_where_symmetry_allows_them": {"Raman": "3A1 + B1", "Raman and infrared": "4B2 + 7E", "neither Raman nor infrared": "2A2"}, "mean_electronic_permittivity": 8.1}, "ground_state": {"method": "r²SCAN", "program": "dft", "energy_above_hull_meV_per_atom": 59, "magnetic_order": "none"}, "notes_on_the_results": {"notes": ["In the vibration at 417 cm⁻¹, with the largest move of an atom taken as 0.1 Å, the first-order changes of length include −0.04 to +0.10 Å for Cu–S (2.29 to 2.43 Å long, and changing most at 2.29) and −0.10 Å for Zr–S (2.40 Å long).", "For the three strongest lines, the sites with at least 15% of the kinetic energy are: S (99%) in the A1 line at 417 cm⁻¹; Cu2 (76%) and Cu1 (20%) in the E line at 129 cm⁻¹; Cu2 (40%) and S (38%) in the B2 line at 166 cm⁻¹. An element's sites are numbered in the structure's order.", "With a least direct gap of only 2.01 eV in r²SCAN, the Raman strengths are rough, and in our test a gap of 1.2 eV gave ZnO the wrong strongest line. They grow fast as a gap narrows, so any error in the gap shows in them, and a laser of 2.33 eV that is near the real gap, or above it, gives other strengths, by resonance.", "Polar modes are given at their transverse frequencies, with only the Raman area that is scattered within about 15 cm⁻¹ of those. Their longitudinal and oblique waves scatter at other frequencies, up to 437 cm⁻¹, and are left out of the lines, the total and the shares."]}, "run_times": {"this_property": ["r²SCAN DFPT Γ-point phonons, permittivity and Born charges with their ground state (9 atoms, 5×5×5 k-mesh, further k-points of its own for the field's response): 61 s on 16 vCPUs (Intel Xeon).", "r²SCAN DFPT Raman tensors and χ⁽²⁾ with their ground state (9 atoms, 4×4×4 k-mesh, 7×7×7 k-mesh for the density and further k-points of its own for the field's response): 2.6 min on 16 vCPUs (Intel Xeon).", "Together these used 57 vCPU-minutes."]}}